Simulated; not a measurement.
{"formula": "SrAlSi5O2N7", "space_group": "P1", "property": "piezoelectric response", "method": {"name": "r²SCAN, from the Berry phases and stresses of strained cells, the Born charges and the vibrations at Γ, at 0 K", "program": "dft", "known_error": "In our tests of r²SCAN on three crystals like wurtzite, d₃₃ was 2 to 20% from the measured one, and a soft crystal's coefficients, or those whose electrons' and atoms' parts largely cancel, can be much further off."}, "notes": ["The coefficients are the independent ones of one domain, in Voigt's notation, with x along a and y in the plane of a and b. e is for a held strain, and d for a free crystal. Both change sign in the inverted crystal.", "The remaining notes are on the crystal's structure and ground state.", "The gap in r²SCAN is typically 20 to 30% too narrow, by our tests."], "caution": "Some of these results are doubtful; see the notes after them.", "structure": {"cell": {"a": 4.897, "b": 6.782, "c": 6.814, "alpha": 74.94, "beta": 69.41, "gamma": 68.91}, "sites": [["Sr", "1a", 0, 0, 0], ["Al", "1a", 0.5637, 0.4952, 0.1316], ["Si", "1a", 0.065, 0.2982, 0.3182], ["Si", "1a", 0.2277, 0.8231, 0.4648], ["Si", "1a", 0.2449, 0.4329, 0.8385], ["Si", "1a", 0.5581, 0.1079, 0.518], ["Si", "1a", 0.7322, 0.624, 0.6439], ["O", "1a", 0.3531, 0.7394, 0.2334], ["O", "1a", 0.8157, 0.4651, 0.4758], ["N", "1a", 0.0548, 0.651, 0.6694], ["N", "1a", 0.3768, 0.193, 0.754], ["N", "1a", 0.4328, 0.2638, 0.3018], ["N", "1a", 0.5072, 0.5268, 0.8728], ["N", "1a", 0.5132, 0.8595, 0.5328], ["N", "1a", 0.958, 0.0652, 0.4276], ["N", "1a", 0.9814, 0.4039, 0.0828]], "relaxed_in": "r²SCAN", "starting_structure": "a calculated one from the Materials Project"}, "values": {"largest_longitudinal_e_C_per_m2": 2.35, "largest_longitudinal_d_pC_per_N": null, "largest_shear_d_pC_per_N": null, "size_of_hydrostatic_d_pC_per_N": null, "largest_longitudinal_g_mV_m_per_N": 125, "largest_thickness_coupling_k2_percent": 12.0, "largest_shear_thickness_coupling_k2_percent": 36.0, "largest_clamped_film_e31f_C_per_m2": 3.93, "largest_harvesting_figure_GPa": 73.1, "e_C_per_m2": {"e11": 1.26, "e12": -0.07, "e13": 0.4, "e14": -0.84, "e15": 0.08, "e16": -0.15, "e21": -1.05, "e22": 1.05, "e23": -0.24, "e24": 1.53, "e25": -0.12, "e26": 0.47, "e31": -0.47, "e32": 0.58, "e33": -0.04, "e34": 0.81, "e35": 0.41, "e36": -0.07}, "d_pC_per_N": null}, "ground_state": {"method": "r²SCAN", "program": "dft", "energy_above_hull_meV_per_atom": 21, "magnetic_order": "none"}, "notes_on_the_results": {"notes": ["Elastic constants, with the atoms free and no field: C₁₁ = 298, C₁₂ = 85.2, C₁₃ = 61.5, C₂₂ = 294, C₂₃ = 131, C₃₃ = 294, C₄₄ = 45.6, C₅₅ = 84.4 and C₆₆ = 84.9 GPa, among others.", "The longitudinal e is largest in size along (x, y, z) = (0.00, 0.84, 0.54), at +2.35 C/m². Of that, +0.02 comes from the electrons with the atoms held, and +2.33 from the atoms' shifts, to which the vibration at 58 cm⁻¹ (75% Sr, 12% N and 11% Si, by kinetic energy) gives +2.15.", "A plate's most nearly longitudinal thickness vibration has a coupling k² of up to 12.0%, with the plate's normal along (x, y, z) = (0.09, 0.84, 0.53). Along it, the static permittivity with the cell held is 16.2, and the stiffness against stretching is 270 GPa. A shear thickness vibration's k² is up to 36.0%, with the normal along (x, y, z) = (−0.15, 0.98, −0.14). Its motion is along (x, y, z) = (0.09, 0.08, 0.99), with an e of 1.64 C/m² in size and a stiffness at zero field of 38.9 GPa. The static permittivity along that normal is 13.9.", "In a film that its substrate holds in the plane, the transverse coefficient e₃₁,f, which is the charge on its faces for a stretch in the plane, is up to 3.93 C/m² in size, with the film's normal along (x, y, z) = (−0.44, 0.85, 0.28). With that normal, e₃₁,f is −3.93 C/m² for a stretch along (x, y, z) = (−0.25, −0.42, 0.87), against −0.64 for one across that. Of the −3.93, −0.09 comes from the electrons with the atoms held, and −3.84 from the atoms' shifts, to which the vibration at 58 cm⁻¹ (75% Sr, 12% N and 11% Si, by kinetic energy) gives −4.23. The harvesting figure e₃₁,f²/ε is up to 73.1 GPa, with the normal along (x, y, z) = (−0.46, 0.82, 0.34), where e₃₁,f is 3.91 C/m² in size and the film's relative permittivity is 23.7.", "The strain coefficients d are too unsure to count one by one, since together they would change by more than a quarter with C₁₁, C₂₂, … C₆₆ each 1 GPa stiffer and the vibrations stiffer by their likely error. Most of that change comes from the vibrations, the lowest of which is at 58 cm⁻¹. So stiffened, the largest longitudinal d would be 24.0 pC/N and the largest shear coefficient would be 46.6 pC/N. A plate's largest voltage coefficient g is less sensitive, and is 125 mV m/N in size, with the field along (x, y, z) = (0.52, −0.58, 0.63). The hydrostatic coefficient is too unsure to count as a result, since a small error in the forces would change it by more than a quarter.", "Those oversensitive figures came out as follows: the largest longitudinal d 33.2 pC/N, the largest shear coefficient 65.1 pC/N and the hydrostatic coefficient 13.1 pC/N."]}, "run_times": {"this_property": ["r²SCAN DFPT Γ-point phonons, permittivity and Born charges with their ground state (16 atoms, 60 k-points, further k-points of its own for the field's response): 53 s on 16 vCPUs (Intel Xeon).", "r²SCAN single point with Berry-phase polarisation, 13 runs (16 atoms, 80 k-points): 20 to 35 s each on 4 vCPUs, summing to 5.4 min.", "Together these used 36 vCPU-minutes."]}}